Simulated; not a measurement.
{"step": "SiHI3* → SiI3* + H*", "face": "C49-TiSi₂(021)", "about": "Part of a network of reactions for the thermal atomic layer deposition of TiSi2 on itself. The slab was cut from the crystal at rev-vdW-DF2's lattice (a = 3.537, b = 13.585, c = 3.572 Å), and is 8.6 Å thick, with its lowest 56% of atoms held and Si outermost. In rev-vdW-DF2 it had the lowest surface energy, by only 0.1%, of 34 endings of 9 low-index faces that aren't polar, each in its smallest cell, at chemical potentials midway between those of the film's equilibria with its two neighbouring solids. In rev-vdW-DF2's tests of this slab with Cl, CO and an adatom, a finer k-mesh than the energies' moved an energy of adsorption by up to 0.010 eV (0.7%), a wider cell (where the site was the same) by 0.01 eV (0.8%), and more held layers by 0.04 eV (3.3%), where the percentages are of those energies' mean size. By rev-vdW-DF2's static energies this ending would take up more Si even at the film's Si-poor limit, so a lone fragment here binds to a face that would probably be partly covered. The solid TiSi2 of a cycle's reactions is the usual form, against which this one's static energy is -0.015 eV an atom in rev-vdW-DF2. The film is taken to be this form of the crystal, though it may grow in another, or be amorphous.", "method": "Plane-wave PAW DFT in our DFT code. rev-vdW-DF2 made the structures and vibrations, from starts that learned potentials proposed, and r²SCAN+rVV10, optB88-vdW and RPBE are single points on those structures. optB88-vdW is close kin to rev-vdW-DF2, so their agreement shows little, and RPBE has no dispersion, so it binds large fragments too weakly. A star marks what is adsorbed. Each fragment is alone in its cell on a clean face, where a film that grows is crowded and rough. Energies are electronic, with no zero-point energy unless they say so. The slab is Ti30Si60, with its lowest 50 atoms held, in a cell of 1.36 nm² by 25 Å, with a dipole correction. Its k-mesh is 2×2 shifted for structures and 3×3 for energies, which are extrapolated from a Gaussian smearing of 0.2 eV. Each energy had a search for lower electronic states. rev-vdW-DF2's also tested for a magnet, and the other methods have spin only where it found one. Wavenumbers are with the slab held still, so by the reduced mass the stretch of a bond to one of its atoms is too low, by up to about half where that atom is much the lighter. Reactants and products are each at their lowest found, and apart, from runs that aren't among those timed here. For a metal complex that any cycle doses, a whole silane, H2, O2, O3 and N2O, that is only among the forms in which it lands from the gas. Free molecules and solids were relaxed in rev-vdW-DF2 too, in cells and meshes of their own, and each method has one cutoff for them and the slab. Atoms count as bonded within 1.22 times the sum of their covalent radii plus 0.1 Å, and hollows of different stacking aren't told apart.", "search": "The learned potential PET-MAD began 36 scans and 80 guesses with the bonds half made, and refined the lowest, which it also tried at 24 other places. Another learned potential climbed from 32 copies of the lowest tops. DFT tried 2 of the lowest paths, and a lower one may exist. Moves between sites and conformers are taken to be faster than the step. One calculator jumped between all these structures, which is the likely cause of any warning on its trajectory's energy.", "known_errors": ["Against 15 barriers of small molecules on Ru, Rh, Ir and NiAl, derived from measurements (three are those of functionals that match molecular beams, one of them RPBE), the mean absolute error was 0.41 eV (46% of the mean size) in rev-vdW-DF2, 0.50 (55%) in r²SCAN+rVV10, 0.35 (39%) in optB88-vdW and 0.16 (18%) in RPBE. On average rev-vdW-DF2 put the 7 from the gas 0.56 eV (77%) too low, the 5 splittings on the surface 0.29 eV (31%) too low and the 3 recombinations 0.28 eV (22%) too high. In rev-vdW-DF2, 29 differences between them of over 0.2 eV (0.87 on average) were 58% off, and 86% had the right sign. So rev-vdW-DF2 missed our pass mark (0.2 eV and 25%, with differences under 50% off and 85% right in sign). RPBE met it. Trends between faces are barely tested. No measured case had a halogen, a precursor or a large ligand, or was on Mo or a silicide.", "A random 162 steps were searched again on PET-MAD alone, about three times as hard and from another seed. In rev-vdW-DF2 its top was over 0.1 eV lower (about 14% of a typical barrier) in 24, and that much higher in 11. Only 10 of the lower ones were converged saddles that lead to the products, and those were at most 0.5 eV lower.", "As a test of the program alone, VASP made r²SCAN+rVV10 single points on the same structures for 1099 steps of smaller fragments without spin. Its barriers differed from our DFT code's by a mean 0.004 eV (0.6% of their mean size), and by at most 0.03."], "outcome": "The top is a saddle that was converged on DFT's forces, with a negative curvature along its mode. DFT relaxations from its two sides gave the structures before and after it. Those could stop at 0.05 eV/Å, so either may be a shelf and no true minimum.", "top_above_the_reactants_eV": {"rev-vdW-DF2": 0.09, "r²SCAN+rVV10": 0.06, "optB88-vdW": 0.1, "RPBE": 0.13, "range": "0.07 eV, of values near zero (0.04 eV without RPBE)"}, "top_above_the_free_molecule_eV": {"rev-vdW-DF2": -0.56, "r²SCAN+rVV10": -0.49, "optB88-vdW": -0.63, "RPBE": 0.56, "range": "1.19 eV, 212% of their mean size (0.14 eV without RPBE)", "signs": "differ, but only by RPBE's"}, "rates": {"about": "By transition-state theory, at kT/h over the highest in free energy of the top and the two sides, with no tunnelling, diffusion or count of equivalent paths. Where two fragments meet, a constant is per site, and is to be multiplied by both coverages. The adsorbate's atoms vibrate harmonically on a rigid slab, with imaginary modes and those under 50 cm⁻¹ raised to that, which understates the entropy of what is loosely bound.", "°C": [200, 300, 400], "forward": {"rev-vdW-DF2_zero_point_change_to_the_top_eV": -0.03, "rev-vdW-DF2_prefactor_over_the_top_at_300_°C_per_s": "3.0e+12", "log10_rate_constant_per_s": {"rev-vdW-DF2": [11.9, 12.0, 12.1], "r²SCAN+rVV10": [12.2, 12.2, 12.3], "optB88-vdW": [11.8, 11.9, 12.0], "RPBE": [11.4, 11.6, 11.8], "range": [0.8, 0.6, 0.5], "range_without_RPBE": [0.4, 0.3, 0.3]}}, "backward": {"rev-vdW-DF2_zero_point_change_to_the_top_eV": 0.0, "rev-vdW-DF2_prefactor_over_the_top_at_300_°C_per_s": "9.9e+12", "log10_rate_constant_per_s": {"rev-vdW-DF2": [-1.9, 0.7, 2.5], "r²SCAN+rVV10": [-2.6, 0.1, 2.0], "optB88-vdW": [0.1, 2.3, 3.9], "RPBE": [4.5, 6.0, 7.1], "range": [7.1, 5.9, 5.1], "range_without_RPBE": [2.7, 2.2, 1.9]}}, "from_the_gas": {"about": "Of an ideal gas that is trapped at every collision, and then either leaves or takes this step, on 15 sites a nm².", "collisions_per_site_and_s_at_10_Pa": [4000.0, 3600.0, 3300.0], "log10_chance_per_collision": {"rev-vdW-DF2": [0.0, -0.2, -0.5], "r²SCAN+rVV10": [-0.2, -0.5, -1.0], "optB88-vdW": [0.0, -0.1, -0.3], "RPBE": [-10.8, -9.6, -8.8], "range": [10.8, 9.5, 8.5], "range_without_RPBE": [0.2, 0.4, 0.7]}}}, "in_rev-vdW-DF2": {"apart": {"SiHI3*": "I to 1 Si and 1 Ti", "H*": "H to 1 Si", "SiI3*": "I to 1 Si and 1 Ti; Si to 1 Si and 1 Ti; I to 1 Si and 2 Ti"}, "along_the_path": {"before": {"eV_against_the_top_on_the_structures_mesh": -0.05, "parting_Si2–H3_Å": 1.51, "bonded": "no bond to the slab"}, "top": {"eV_against_the_top_on_the_structures_mesh": 0.0, "parting_Si2–H3_Å": 1.57, "bonded": "H to 1 Ti"}, "after": {"eV_against_the_top_on_the_structures_mesh": -0.58, "parting_Si2–H3_Å": 2.22, "bonded": "I to 1 Ti; Si to 2 Si and 1 Ti; H to 1 Si and 1 Ti"}}, "at_the_top": {"bonds_to_the_slab_Å": {"H3–Ti(s)": [2.0]}, "own_bonds_Å": {"I1–Si2": 2.5, "Si2–H3": 1.57, "Si2–I4": 2.47, "Si2–I5": 2.47}, "bader_charge_e": -0.16, "bader_charges_e": {"I1": -0.37, "Si2": 1.68, "H3": -0.61, "I4": -0.43, "I5": -0.43}, "work_function_eV": {"clean": 4.95, "with_it": 4.88}, "d_band_centre_of_the_bonded_atoms_when_clean_eV": 1.01, "largest_move_of_a_slab_atom_Å": 0.12, "wavenumbers_cm-1": "135i 5 15 17 36 48 58 71 78 144 357 369 594 637 1671", "structure_Å": "I1 0.00 0.00 3.09; Si2 -1.50 -1.86 2.37; H3 -1.85 -2.27 0.90; I4 -0.62 -3.98 3.26; I5 -3.77 -1.44 3.24; Ti(s) -1.39 -1.74 -0.98"}}, "notes": ["SiHI3* is taken as it lands from the gas, with no full bond from its Si to the slab. A form with one may be much lower, and may be the one in which it lands on another face.", "In RPBE the reactant lies above the free molecule at this structure, so that method's rates here mean little."], "notes_on_the_results": {"doubts": ["SiI3* moves an atom of the slab by 1.19 Å, so it doesn't simply lie on the face as that was cut."]}, "run_times": ["a search for a fragment's poses with the learned potential PET-MAD (95 atoms): 704 s on 16 vCPUs (Intel Xeon).", "a search for a step's saddles with the learned potential PET-MAD (95 atoms): 3,522 s on 16 vCPUs (AMD EPYC).", "rev-vdW-DF2 search for a saddle and its ends in our DFT code, with the learned potential PET-MAD choosing the steps, 2 runs (95 atoms): 255 to 908 s each on 16 vCPUs (AMD EPYC, Intel Xeon).", "rev-vdW-DF2 relaxation of a slab in our DFT code (90 atoms): 52 s on 16 vCPUs (Intel Xeon).", "rev-vdW-DF2 single point on a slab in our DFT code, with a search for lower electronic states, 3 runs (90 to 95 atoms): 31 to 535 s each on 16 vCPUs (AMD EPYC, Intel Xeon).", "r²SCAN+rVV10 single point on a slab in our DFT code, with a search for lower electronic states, 2 runs (90 to 95 atoms): 119 to 199 s each on 16 vCPUs (AMD EPYC, Intel Xeon).", "optB88-vdW single point on a slab in our DFT code, with a search for lower electronic states, 2 runs (90 to 95 atoms): 33 to 65 s each on 16 vCPUs (AMD EPYC).", "RPBE single point on a slab in our DFT code, with a search for lower electronic states, 2 runs (90 to 95 atoms): 44 to 75 s each on 16 vCPUs (AMD EPYC, Intel Xeon).", "searches for saddles and their ends with a learned potential, and not DFT (95 atoms): 16 s on one shared H100.", "rev-vdW-DF2 force constants of an adsorbate by finite differences in our DFT code (95 atoms): 539 s on 16 vCPUs (AMD EPYC)."]}